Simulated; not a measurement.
{"formula": "ScNiSb", "space_group": "F-43m", "property": "point defect", "of": {"defect": "Sb vacancy"}, "method": {"name": "DD-RSH-CAM supercell at one k-point, with the atoms held where r²SCAN left them after a search in PBEsol, and corrected for its size", "program": "VASP 6.6.1, with our DFT code for the band gap and the permittivities, and pydefect 0.10.1 for the correction", "known_error": "This sort of defect wasn't checked systematically, but donors' levels deeper than 0.1 eV were 0.4 eV from measured ones on average, and anion vacancies' 0.2 eV."}, "notes": ["Charges from +3 to −1 were calculated, in a supercell of 48 atoms whose images lie 10.5 Å apart. There, at one mean-value k-point, away from Γ, VASP relaxed eleven defect structures with PBEsol, and then, with r²SCAN, the best at each charge that the defect held. A relaxation stops, often at its first step in the second functional, once it is predicted to gain under 4 meV more in the first or 8 meV in the second, and that gain is counted. One that runs out of steps may have up to 50 meV left. The size correction (after Kumagai and Oba) uses a static permittivity of 21.", "This method can miss carriers that trap themselves on low-spin Co in its oxides, so it may miss one on Ni here, and a shallow level may in truth be deep."], "caution": "Some of these results are doubtful; see the notes after them.", "structure": {"cell": {"a": 6.077}, "sites": [["Sc", "4a", 0, 0, 0], ["Ni", "4c", 0.25, 0.25, 0.25], ["Sb", "4b", 0.5, 0.5, 0.5]], "relaxed_in": "r²SCAN", "starting_structure": "a calculated one from the Materials Project"}, "values": {"host_band_gap_eV": 0.1, "stable_charges": null, "transition_levels": [{"charges": "+1/0", "above_valence_band_eV": null, "below_conduction_band_eV": null}]}, "ground_state": {"method": "r²SCAN", "program": "our DFT code", "energy_above_hull_meV_per_atom": 0, "magnetic_order": "none"}, "notes_on_the_results": {"notes": ["VASP then ran DD-RSH-CAM on two of the defect's structures and on the perfect cell, with the atoms held. Those are the states that were stable in r²SCAN or might become so, and the hybrid hasn't tested any other charge. The valence-band top is the perfect cell's highest level, moved by r²SCAN's step from its k-point to the true top, and the gap of 0.1 eV is DD-RSH-CAM's by our DFT code. These values leave out spin–orbit coupling, which narrows the ground state's gap by 0.03 eV. DD-RSH-CAM's share of exact exchange falls from 100% at short range to 6% at long range, which is the inverse of the crystal's electronic permittivity, and is half way between at 0.4 Å. Where a band edge is made of d levels whose shell isn't full, DD-RSH-CAM's gap can be far too wide: by 1 to 3 eV in the monoxides from MnO to NiO (Liu et al., 2020, J. Phys.: Condens. Matter 32, 015502). In our tests it is 0.7 eV too wide in TiO₂, whose shell is empty, and in LiCoO₂, whose cobalt has no moment, it is 6.5 eV where HSE06 gives 4.2.", "The study in r²SCAN has these doubts. A separate search, for the crystal's neutral vacancies, which our DFT code relaxed from a learned potential's guesses, found this defect lower, with a formation energy at the valence-band top of 2.63 eV at a charge of 0. So which charges are stable isn't settled, nor is any level or energy that this undercuts. The hybrid ran only on its structures, so a level beside a charge of +1 and 0 isn't settled here either.", "As the Fermi level rises through the gap, the defect's charge seems to go from +1 to 0. (+1/0) is shallow: no deeper state of its electron was found, and a hydrogen-like model with a calculated band mass of 0.8 free-electron masses binds it by roughly 0.025 eV. No negative state was found to be stable in the gap.", "Counting from the valence-band top, the study from r²SCAN's energies, in HSE06's gap of 0.4 eV, has (+1/0) at 0.15 eV. That puts (+1/0) 0.24 eV below HSE06's conduction-band bottom. Not all of that study's levels are settled.", "At a charge of +1, its 4 nearest Ni (at first 2.63 Å away) move about 0.1 Å outwards, and its 6 nearest Sc (at first 3.04 Å away) move by under 0.05 Å on average.", "The remaining notes are on the crystal's structure and ground state.", "Without spin–orbit coupling, a narrow gap in r²SCAN of a compound of Sb, Te, Hg or Tl can be too wide as well as too narrow."]}, "run_times": {"this_property": ["Our DFT code, r²SCAN DFPT permittivity and Born charges with their ground state (3 atoms, 7×7×7 k-mesh, further k-points of its own for the field's response): 12 s on 4 vCPUs (AMD EPYC).", "Our DFT code, RPA@r²SCAN dielectric matrix at one q-point with its ground state (3 atoms, 2×2×2 k-mesh, 504 empty bands, 150 eV screening cutoff): 3 s on 4 vCPUs (AMD EPYC).", "Our DFT code, DD-RSH-CAM single point (3 atoms, 7×7×7 k-mesh): 11 s on 16 vCPUs (AMD EPYC).", "Our DFT code, DD-RSH-CAM's screened stand-in single point with band energies (3 atoms, 7×7×7 k-mesh, bands at 2 k-points): 49 s on 16 vCPUs (AMD EPYC).", "Our DFT code, r²SCAN single point (3 atoms, 6×6×6 k-mesh): 3 s on 4 vCPUs (Intel Xeon Platinum 8488C).", "Our DFT code, HSE06 single point with band energies (3 atoms, 7×7×7 k-mesh, bands at 2 k-points): 16 s on 16 vCPUs (AMD EPYC).", "Our DFT code, r²SCAN single point with band energies (3 atoms, 7×7×7 k-mesh, bands at 4 k-points): 9 s on 4 vCPUs (AMD EPYC).", "Our DFT code, r²SCAN DFPT Γ-point phonons, permittivity and Born charges with their ground state (3 atoms, 7×7×7 k-mesh, further k-points of its own for the field's response): 14 s on 4 vCPUs (AMD EPYC).", "pydefect, finite-size charge corrections, 13 runs: 2 to 3 s each on 4 vCPUs, summing to 30 s.", "Its runs, timed or not, include those on the perfect crystal, and the semilocal search for the defect's structures."]}}